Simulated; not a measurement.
{"formula": "Ag2BiCl5", "space_group": "C2/c", "property": "orbital make-up of the electronic states", "method": {"name": "r²SCAN+rVV10, with Löwdin's projections of the states", "program": "our DFT code", "known_error": "In our tests on 61 crystals, our DFT code and VASP agreed within 0.05 eV on a centre and 1 point on a share nine times in ten, but another choice of orbitals often changes a share by 10 to 60% of itself, and typically moves a centre by 0.1 eV, or by 0.3 for an early metal's d and 0.7 for a metal's p."}, "notes": ["Our DFT code projects the states on free atoms' orbitals, made orthogonal by Löwdin's method, and our own script averages over energy, so counts and shares are approximate.", "A shell's centre is the mean energy of the middle 80% of its filled states, over all its element's atoms, and its marks are the means around their 10% and 90% points. Its count includes its share of the bonds, so a formally empty shell has one too.", "Energies are from the valence-band top, and states are counted down to −12 eV, or −17 for Bi 6s, Bi 6p and Cl 3p. A shell may have gaps between its marks, so its centre is a mean and needn't be a level. Weight in a distant band can pull a mark far out, and the centre too.", "The shares of the highest filled and the lowest empty state are means over any states that are degenerate with them. Those within 0.3 eV can differ, since a flatter band nearby can outweigh that state.", "The rest of the states lies in shells that aren't named, such as most elements' outer s, or in no orbital, as between the atoms. Most metals' empty p shells aren't projected on, so their neighbours' counts and shares take in part of that weight.", "These states are calculated without spin–orbit coupling, which would split Bi 6p.", "The remaining notes are on the crystal's structure and ground state.", "r²SCAN+rVV10 puts Cu's and Ag's filled d levels too high, so such a compound's gap is typically 1 to 2 eV too narrow, and can close.", "With spin–orbit coupling a gap in r²SCAN+rVV10 is usually too narrow, so it needn't be nearer the real one than the gap without."], "structure": {"cell": {"a": 12.66, "b": 7.077, "c": 9.706, "beta": 108.8}, "sites": [["Ag", "8f", 0.1231, 0.4771, 0.1912], ["Bi", "4a", 0, 0, 0], ["Cl", "4e", 0, 0.8116, 0.25], ["Cl", "8f", 0.0921, 0.3266, 0.4436], ["Cl", "8f", 0.2017, 0.1482, 0.1389]], "relaxed_in": "r²SCAN+rVV10", "starting_structure": "a calculated one from the Alexandria database"}, "values": {"filled_shells": {"Ag 4d": {"electrons_per_atom": 9.9, "centre_eV": -1.83, "lower_mark_eV": -3.5, "upper_mark_eV": -0.5}, "Bi 6s": {"electrons_per_atom": 2.0, "centre_eV": -9.88, "lower_mark_eV": -13.7, "upper_mark_eV": -2.6}, "Bi 6p": {"electrons_per_atom": 1.8, "centre_eV": null, "lower_mark_eV": null, "upper_mark_eV": -2.3}, "Cl 3p": {"electrons_per_atom": 5.5, "centre_eV": -2.91, "lower_mark_eV": -4.5, "upper_mark_eV": -0.8}}, "shares_within_0.3_eV_of_the_valence_band_top_percent": {"Ag 4d": 50, "Cl 3p": 47, "Bi 6s": 1, "Bi 6p": 1, "the rest": 1}, "shares_within_0.3_eV_of_the_conduction_band_bottom_percent": {"Bi 6p": 65, "Cl 3p": 18, "Ag 4d": 1, "the rest": 16}, "shares_of_the_highest_filled_state_percent": {"Cl 3p": 51, "Ag 4d": 48, "Bi 6s": 1, "the rest": 1}, "shares_of_the_lowest_empty_state_percent": {"Bi 6p": 65, "Cl 3p": 16, "Ag 4d": 1, "the rest": 18}}, "ground_state": {"method": "r²SCAN+rVV10", "program": "our DFT code", "energy_above_hull_meV_per_atom": 24, "magnetic_order": "none"}, "notes_on_the_results": {"notes": ["Part of Bi 6p lies far down, among the s bands, which pull its lower mark down to −15.2 eV, and can pull its centre too, which comes out at −5.64 eV, so neither is given as a value."]}, "run_times": {"this_property": ["Our DFT code, r²SCAN+rVV10 single point with density of states (16 atoms, 75 k-points, 600-point k-mesh for the density of states): 78 s on 16 vCPUs (Intel Xeon)."]}}